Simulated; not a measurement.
{"material": "amorphous SiO₂/largely crystalline HfO₂ with an oxide layer of 50% Gd and 50% Ho", "family": "dipole layers between amorphous silica and largely crystalline hafnia", "design": {"dopant": "Ho", "codopant": "Gd", "share": 50}, "added_cations_1e14_per_cm2": {"Gd": 3.63, "Ho": 3.63}, "method": "Learned potentials made this structure. NEP89 quenched the two films, and PET-MAD relaxed them, and then, with every mass set to 25 u, melted the middle of the stack at 5000 K, held it at 3200 K for 4.5 ps, cooled it to 1400 K in 9 ps and then to 100 K, and relaxed it. r²SCAN in VASP at 420 eV (PAW, Γ point, dipole correction) then relaxed it for up to 12 steps, towards 0.12 eV/Å. Atoms tagged 0 stayed where the potentials put them, and those tagged 2 moved as one body. A threshold shift is the vacuum step of a blank, which is the same stack with a layer of HfO₂, less this stack's. The learned potential is poor for open 4f shells, so it melted Y in place of Gd, and only the DFT relaxation tells the two apart. There Gd is trivalent, with its 4f electrons held in the core, so their levels are left out of the gap. The learned potential is poor for open 4f shells, so it melted Y in place of Ho, and only the DFT relaxation tells the two apart. There Ho is trivalent, with its 4f electrons held in the core, so their levels are left out of the gap. Our DFT code has no PAW file of Eu, Gd or Yb with 4f in the core, so VASP calculated these cells. The undoped ones are our DFT code's.", "check_against_measurements": "This method missed its check: for six elements, differences between mean shifts were 0.32 V off, where 0.25 was allowed and predicting no change gives 0.44. That supports a large change's direction, and not its size. The other quantities are unchecked. Measured with Gd alone, in other stacks: about −0.35 V from a cap of unknown dose, though +0.11 V without the gate's silicon overlayer (Caraveo-Frescas et al., Applied Physics Letters, 2012). No measured shift was compared for Ho.", "limits": "There is no silicon channel, gate metal or fixed charge, and the layer was put at the interface by hand. The potentials have no explicit long-range electrostatics. PET-MAD's energies favour large dipoles more than r²SCAN's do, so it probably exaggerates differences between layers. The slab's free faces can set its gap. The melt's height is fixed by an assumed volume for each oxide, which the added thickness mostly repeats.", "note": "This is one small glass. Its step scatters from glass to glass by 0.6 to 1.2 V, depending on the layer, so only the mean of many is a prediction. A state's shares are of its weight inside VASP's PAW spheres, and another division would give other shares.", "caution": "Some of these results are doubtful; see the notes after them.", "zero_of_the_shifts": "The blank only adds HfO₂ to HfO₂, which should shift nothing, yet its vacuum step lies 0.26 ± 0.05 V from that of the stack with no layer, for an unknown cause. So the zero of these shifts is unsure by about that much, and those from the blank were mostly more negative than the measured ones.", "threshold_shift_of_all_cells_V": {"mean": -0.358, "standard_error": 0.07, "cells": 127, "mean_from_the_stack_with_no_layer": -0.099}, "r2SCAN": {"vacuum_step_hafnia_less_silica_eV": -1.16, "slab_gap_eV": 4.308, "highest_filled_state_shares": {"O": 0.9, "Si": 0.0, "Hf": 0.02, "Gd": 0.06, "Ho": 0.02}, "lowest_empty_state_shares": {"O": 0.15, "Si": 0.0, "Hf": 0.84, "Gd": 0.0, "Ho": 0.0}, "threshold_shift_V": -0.843, "largest_force_left_eV_per_angstrom": 0.223, "dopants": {"Gd": {"effective_coordination_number": 5.85, "oxygen_bond_angstrom": 2.324, "share_of_its_oxygens_on_Si": 0.45, "share_of_its_oxygens_on_Hf": 0.5}, "Ho": {"effective_coordination_number": 5.56, "oxygen_bond_angstrom": 2.247, "share_of_its_oxygens_on_Si": 0.47, "share_of_its_oxygens_on_Hf": 0.47}}, "Si_O_Si_bridges": 41, "oxygens_on_one_Si": 14, "O_O_bonds": 0}, "structure_from_the_learned_potentials": {"cell_angstrom": [10.5, 10.5, 30.0], "elements": "O O Si O Si Si Si O O O O Si O O O O O O O Si O Si O Si O Si Si O O Si O Si O O O O O Si O O Si O Si Si O O Si O O O O Si Si O O O Si O Si O O O O O O O O Si O Si Si O Hf O O Hf O Hf O O Hf O Hf O O O O O Hf Hf O O Hf O O O O Hf O O Hf O O O O O O O Hf Hf O O O O Hf O Hf O Hf Hf O O Hf Hf Hf O O Hf O O Hf O Hf O O O O Hf O Hf O O O O O O Gd O Gd Gd Ho O O O O O O Ho Ho O O O Ho Gd", "tags": "01110001101101101001010101101101101111000100010111111011000110001001110122111111122221211221121121211211112212212122222112221121222221112211212111111111111111111111", "positions_angstrom": [[1.367, 3.552, 9.294], [0.992, 4.644, 11.807], [6.922, 4.79, 9.807], [6.844, 2.695, 13.126], [2.68, 0.043, 7.499], [1.785, 3.06, 7.798], [7.221, 2.867, 6.183], [6.312, 8.843, 11.521], [0.564, 8.051, 11.991], [1.906, 1.447, 7.731], [8.851, 9.248, 11.24], [4.877, 8.371, 12.112], [5.672, 4.278, 8.886], [3.007, 6.068, 19.774], [4.571, 6.819, 12.486], [3.459, 10.0, 8.845], [2.722, 2.717, 11.547], [0.466, 3.497, 6.873], [2.461, 7.602, 8.825], [2.641, 2.548, 13.178], [6.526, 1.433, 5.782], [5.988, 9.391, 14.602], [8.234, 2.994, 7.535], [7.402, 9.852, 10.851], [9.153, 5.465, 6.805], [4.68, 5.465, 11.581], [7.678, 2.353, 11.788], [6.089, 9.77, 7.016], [7.2, 0.906, 11.225], [0.809, 7.844, 13.608], [8.081, 5.749, 9.124], [10.471, 9.305, 11.151], [3.544, 1.546, 13.979], [5.876, 3.805, 6.396], [4.201, 7.297, 16.469], [10.421, 4.501, 14.414], [6.055, 5.759, 10.778], [2.094, 4.008, 10.747], [10.291, 7.312, 8.118], [7.688, 7.738, 7.594], [4.943, 3.433, 7.707], [0.336, 0.154, 11.995], [8.811, 6.591, 7.926], [9.366, 3.856, 6.653], [3.839, 0.305, 6.352], [3.754, 8.638, 10.977], [5.399, 0.698, 6.748], [3.35, 5.092, 10.67], [2.541, 4.085, 13.89], [7.126, 5.241, 13.772], [4.72, 9.183, 13.517], [1.137, 4.882, 13.43], [10.295, 1.313, 13.008], [5.242, 8.067, 8.806], [7.53, 3.536, 10.655], [1.073, 2.187, 13.461], [3.756, 8.474, 9.377], [8.5, 3.417, 5.264], [6.584, 8.789, 8.183], [10.209, 9.335, 19.04], [1.623, 6.409, 13.778], [1.533, 9.385, 7.203], [3.312, 3.668, 7.496], [7.314, 9.8, 9.232], [9.864, 7.657, 14.356], [0.505, 9.265, 9.596], [5.182, 1.82, 7.938], [2.996, 7.905, 17.411], [9.246, 2.222, 12.183], [6.102, 4.027, 13.691], [1.046, 8.33, 8.382], [4.885, 4.252, 12.612], [8.44, 9.522, 23.202], [4.942, 0.457, 24.729], [2.038, 6.573, 17.376], [1.111, 0.161, 18.376], [9.919, 1.13, 17.89], [3.166, 2.539, 17.523], [4.9, 1.545, 20.579], [4.841, 9.358, 21.009], [10.11, 2.833, 20.58], [10.187, 5.389, 22.921], [1.435, 4.27, 23.206], [3.19, 0.134, 22.918], [3.188, 5.381, 22.911], [8.216, 6.551, 17.048], [10.19, 0.139, 22.91], [8.459, 3.69, 16.389], [1.493, 5.137, 18.759], [6.689, 6.857, 24.302], [1.437, 0.456, 24.73], [0.163, 6.448, 19.481], [5.03, 0.222, 19.075], [1.435, 2.898, 24.68], [4.796, 1.474, 17.283], [1.834, 4.02, 16.836], [4.934, 2.899, 24.684], [4.91, 5.209, 19.525], [3.187, 2.855, 22.724], [8.365, 6.846, 20.568], [6.79, 2.643, 20.551], [8.436, 5.709, 24.736], [1.518, 8.804, 21.004], [1.41, 3.841, 21.13], [2.099, 9.235, 17.067], [1.035, 1.328, 20.301], [10.188, 8.112, 22.723], [6.688, 8.11, 22.72], [6.659, 7.895, 20.602], [10.189, 6.859, 24.308], [4.939, 5.708, 24.725], [5.029, 6.737, 21.04], [10.19, 2.863, 22.722], [8.419, 4.003, 21.054], [3.189, 6.854, 24.299], [3.189, 8.107, 22.715], [10.19, 1.606, 24.304], [6.69, 0.138, 22.912], [6.69, 1.604, 24.308], [2.83, 2.233, 20.746], [8.582, 1.507, 20.453], [8.44, 0.456, 24.73], [1.438, 9.521, 23.201], [3.189, 1.604, 24.308], [10.093, 8.034, 20.583], [5.108, 4.025, 21.091], [8.438, 8.151, 24.676], [3.369, 7.897, 20.668], [4.938, 8.149, 24.673], [8.441, 2.898, 24.678], [4.938, 4.266, 23.205], [6.69, 5.385, 22.914], [8.439, 4.273, 23.208], [6.55, 9.267, 19.054], [6.771, 1.318, 18.805], [8.403, 9.334, 20.958], [1.441, 8.149, 24.674], [4.94, 9.52, 23.202], [3.778, 8.534, 18.744], [8.41, 10.463, 18.936], [1.441, 5.708, 24.732], [10.3, 3.895, 18.85], [6.684, 2.859, 22.727], [4.493, 4.353, 17.502], [1.773, 1.31, 16.675], [7.082, 10.458, 14.161], [8.494, 5.428, 18.889], [5.362, 3.866, 15.141], [10.367, 2.692, 16.094], [8.657, 5.785, 15.079], [3.504, 5.299, 15.761], [5.13, 9.702, 15.95], [6.683, 3.954, 18.996], [3.013, 0.884, 18.991], [6.296, 6.576, 18.929], [9.777, 0.929, 14.507], [1.661, 9.035, 14.222], [6.487, 7.963, 17.132], [8.795, 9.532, 15.08], [8.117, 9.654, 17.096], [6.907, 8.057, 14.949], [2.948, 3.511, 19.257], [6.427, 3.012, 16.965], [3.088, 10.283, 15.175]]}, "structure_after_r2SCAN": {"cell_angstrom": [10.5, 10.5, 30.0], "elements": "O O Si O Si Si Si O O O O Si O O O O O O O Si O Si O Si O Si Si O O Si O Si O O O O O Si O O Si O Si Si O O Si O O O O Si Si O O O Si O Si O O O O O O O O Si O Si Si O Hf O O Hf O Hf O O Hf O Hf O O O O O Hf Hf O O Hf O O O O Hf O O Hf O O O O O O O Hf Hf O O O O Hf O Hf O Hf Hf O O Hf Hf Hf O O Hf O O Hf O Hf O O O O Hf O Hf O O O O O O Gd O Gd Gd Ho O O O O O O Ho Ho O O O Ho Gd", "tags": "01110001101101101001010101101101101111000100010111111011000110001001110122111111122221211221121121211211112212212122222112221121222221112211212111111111111111111111", "positions_angstrom": [[1.367, 3.552, 9.294], [1.011, 4.653, 11.719], [6.922, 4.808, 9.791], [6.948, 2.677, 13.065], [2.68, 0.043, 7.499], [1.785, 3.06, 7.798], [7.221, 2.867, 6.183], [6.315, 8.846, 11.518], [0.613, 7.994, 11.864], [1.906, 1.447, 7.731], [8.849, 9.192, 11.245], [4.893, 8.346, 12.11], [5.672, 4.278, 8.886], [3.111, 5.826, 19.49], [4.585, 6.788, 12.471], [3.459, 10.0, 8.845], [2.782, 2.726, 11.429], [0.466, 3.497, 6.873], [2.461, 7.602, 8.825], [2.728, 2.549, 13.054], [6.526, 1.433, 5.782], [6.055, 9.359, 14.578], [8.234, 2.994, 7.535], [7.419, 9.834, 10.847], [9.153, 5.465, 6.805], [4.691, 5.483, 11.488], [7.762, 2.354, 11.709], [6.089, 9.77, 7.016], [7.274, 0.894, 11.205], [0.895, 7.835, 13.471], [8.081, 5.749, 9.124], [10.467, 9.277, 11.122], [3.68, 1.603, 13.871], [5.876, 3.805, 6.396], [4.286, 7.212, 16.063], [10.488, 4.477, 14.284], [6.05, 5.839, 10.691], [2.125, 4.031, 10.685], [10.291, 7.312, 8.118], [7.688, 7.738, 7.594], [4.943, 3.433, 7.707], [0.338, 0.126, 11.943], [8.811, 6.591, 7.926], [9.366, 3.856, 6.653], [3.839, 0.305, 6.352], [3.767, 8.628, 10.981], [5.399, 0.698, 6.748], [3.349, 5.144, 10.596], [2.619, 4.096, 13.725], [7.237, 5.262, 13.403], [4.755, 9.16, 13.525], [1.2, 4.889, 13.326], [10.354, 1.341, 12.907], [5.242, 8.067, 8.806], [7.535, 3.547, 10.612], [1.18, 2.136, 13.362], [3.756, 8.474, 9.377], [8.5, 3.417, 5.264], [6.584, 8.789, 8.183], [10.338, 9.126, 18.738], [1.698, 6.408, 13.678], [1.533, 9.385, 7.203], [3.312, 3.668, 7.496], [7.314, 9.8, 9.232], [9.94, 7.691, 14.191], [0.505, 9.265, 9.596], [5.182, 1.82, 7.938], [3.131, 7.756, 17.099], [9.35, 2.266, 12.038], [6.206, 4.062, 13.464], [1.046, 8.33, 8.382], [4.961, 4.194, 12.405], [8.565, 9.151, 22.838], [5.067, 0.086, 24.365], [2.215, 6.402, 17.12], [1.215, -0.023, 18.098], [10.008, 0.928, 17.649], [3.23, 2.424, 17.178], [5.076, 1.207, 20.07], [5.004, 8.968, 20.75], [10.25, 2.545, 20.222], [10.312, 5.019, 22.557], [1.561, 3.9, 22.842], [3.315, -0.237, 22.554], [3.313, 5.01, 22.547], [8.354, 6.507, 16.798], [10.315, -0.232, 22.546], [8.492, 3.741, 16.27], [1.624, 4.937, 18.471], [6.815, 6.486, 23.939], [1.563, 0.085, 24.367], [0.255, 6.192, 19.12], [5.195, 0.056, 18.395], [1.56, 2.527, 24.316], [4.875, 1.442, 16.812], [1.94, 3.905, 16.558], [5.06, 2.528, 24.32], [5.005, 4.951, 19.253], [3.313, 2.484, 22.36], [8.473, 6.609, 20.195], [6.892, 2.338, 20.18], [8.562, 5.339, 24.373], [1.648, 8.514, 20.656], [1.514, 3.551, 20.772], [2.199, 9.071, 16.815], [1.218, 1.068, 19.947], [10.314, 7.742, 22.36], [6.814, 7.74, 22.356], [6.744, 7.636, 20.264], [10.315, 6.489, 23.944], [5.064, 5.337, 24.362], [5.153, 6.411, 20.712], [10.315, 2.492, 22.359], [8.567, 3.687, 20.688], [3.315, 6.484, 23.935], [3.314, 7.736, 22.351], [10.316, 1.235, 23.94], [6.816, -0.233, 22.548], [6.815, 1.233, 23.944], [3.05, 1.952, 20.363], [8.672, 1.236, 20.115], [8.565, 0.085, 24.366], [1.564, 9.15, 22.838], [3.314, 1.233, 23.944], [10.201, 7.769, 20.229], [5.15, 3.648, 20.752], [8.564, 7.78, 24.312], [3.509, 7.646, 20.339], [5.063, 7.778, 24.309], [8.566, 2.527, 24.314], [5.064, 3.896, 22.841], [6.815, 5.015, 22.55], [8.564, 3.902, 22.844], [6.653, 9.084, 18.762], [6.938, 1.129, 18.306], [8.528, 9.05, 20.625], [1.566, 7.779, 24.31], [5.066, 9.15, 22.838], [3.956, 8.318, 18.42], [8.528, 10.217, 18.661], [1.566, 5.338, 24.368], [10.473, 3.604, 18.466], [6.809, 2.488, 22.363], [4.57, 4.231, 17.23], [1.824, 1.178, 16.415], [7.076, 10.492, 14.144], [8.584, 5.157, 18.512], [5.495, 3.993, 14.922], [10.405, 2.657, 16.035], [8.736, 5.823, 14.795], [3.616, 5.221, 15.527], [5.269, 9.599, 16.007], [6.73, 3.72, 18.714], [3.179, 0.682, 18.563], [6.368, 6.337, 18.593], [9.77, 0.974, 14.377], [1.735, 9.066, 14.01], [6.609, 7.769, 16.912], [8.866, 9.54, 14.863], [8.235, 9.43, 16.831], [6.986, 8.013, 14.724], [3.078, 3.296, 18.941], [6.494, 2.964, 16.648], [3.167, 10.267, 15.006]]}, "notes_on_the_results": {"known_limit": "Where our DFT code holds a lanthanide's 4f shell in the core, it uses pslibrary's PAW files with an added f projector. That projector was set by agreement with VASP, so a repeat in VASP isn't wholly independent. "}, "run_times": ["melt and quench of 2 cells with the learned potential PET-MAD, 64 runs (164 atoms): 2,110 to 5,670 s each on 4 vCPUs (AMD EPYC, Intel Xeon).", "r²SCAN relaxation in VASP, 128 runs (164 atoms): 1,532 to 10,243 s each on 16 vCPUs (AMD EPYC, Intel Xeon).", "HSE06 single point in VASP, 4 runs (164 atoms): 1,679 to 2,540 s each on 16 vCPUs (AMD EPYC, Intel Xeon)."]}